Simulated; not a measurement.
{"formula": "SrCu2F8", "space_group": "I422", "property": "electronic permittivity and Born charges", "method": {"name": "HSE06 perturbation theory, with the ions held, on the structure from r²SCAN", "program": "dft", "known_error": "In our tests of HSE06 on 19 crystals without moments, the electronic permittivity was typically 2% from the measured one, and at worst 35% too low."}, "notes": ["The indices and the reflectance, at normal incidence, hold well below the gap and above the vibrations, and the polarisability is by Clausius and Mossotti's relation. A single permittivity is a mean over directions, and the single index and the reflectance follow from the mean electronic permittivity. The principal indices are listed lowest first, and the birefringence is their spread.", "Tensors have x along a and y in the plane of a and b, and a Born tensor is that of the atom at its site's listed position, with a row for each direction of the field.", "The remaining notes are on the crystal's structure and ground state.", "In our tests on oxides and fluorides of Cu or Ag that is beyond divalent, the gap in r²SCAN was typically 45 to 65% narrower than HSE06's, which may itself be too wide."], "caution": "Some of these results are doubtful; see the notes after them.", "structure": {"cell": {"a": 5.426, "c": 10.891}, "sites": [["Sr", "2a", 0, 0, 0], ["Cu", "4d", 0, 0.5, 0.25], ["F", "16k", 0.1596, 0.3334, 0.8626]], "relaxed_in": "r²SCAN", "starting_structure": "a calculated one, made by putting other elements into a structure from the Materials Project or the Crystallography Open Database and relaxing it with the learned potential PET-OMat"}, "values": {"electronic_permittivity": 2.33, "refractive_index": 1.53, "principal_refractive_indices": [1.501, 1.501, 1.576], "birefringence": 0.075, "reflectance_below_the_gap": 0.043, "electronic_polarisability_Å3_per_formula_unit": 11.8, "electronic_permittivity_tensor": [[2.25, 0, 0], [0, 2.25, 0], [0, 0, 2.48]], "born_charges_e": [{"site": "Sr", "mean": 2.73, "tensor": [[2.45, 0, 0], [0, 2.45, 0], [0, 0, 3.29]]}, {"site": "Cu", "mean": 2.04, "tensor": [[2.04, 0.31, 0], [0.31, 2.04, 0], [0, 0, 2.02]]}, {"site": "F", "mean": -0.85, "tensor": [[-0.66, 0.19, -0.26], [0.09, -0.97, 0.54], [-0.17, 0.52, -0.92]]}]}, "ground_state": {"method": "r²SCAN", "program": "dft", "energy_above_hull_meV_per_atom": 61, "magnetic_order": "none"}, "notes_on_the_results": {"notes": ["The structure's stability wasn't tested in HSE06. In r²SCAN a vibration at Γ is imaginary, at 35i cm⁻¹.", "The remaining notes are on the crystal's structure and ground state.", "Another structure of this formula, one from Alexandria in space group C2, lies 7 meV per atom below the crystal."]}, "run_times": {"this_property": ["HSE06 single point (11 atoms, 32 k-points): 14 s on 16 vCPUs (AMD EPYC).", "HSE06 DFPT permittivity and Born charges with their ground state (11 atoms, 32 k-points, further k-points of its own for the field's response): 43 s on 16 vCPUs (AMD EPYC).", "Together these used 15 vCPU-minutes."]}}